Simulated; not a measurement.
{"material": "amorphous Dy₀.₆Ga₀.₄O₁.₅ on 4H-SiC", "family": "amorphous insulators on GaN and silicon carbide", "design": {"channel": "4H-SiC", "host": "Dy", "guest": "Ga", "share": 0.4, "nitrogen": 0}, "what": "one cell of amorphous Dy₀.₆Ga₀.₄O₁.₅", "formula": "Dy25Ga17O63", "method": "Quenched from the melt with the learned potential PET-MAD, which also gave the vibrations, and relaxed with its cell in r²SCAN (our DFT code). The gap with vibrations is from one snapshot, so its difference from the gap at rest is noisy. A gap is at Γ. It passes over one filled level for every 20 anions, and up to as many empty ones that are spread over fewer than ten atoms. The optical permittivity is from r²SCAN in VASP.", "check_against_measurements": {"summary": "Barriers for holes were compared with 18 photoemission values from three groups, mostly of simple oxides on GaN. A change of insulator within one group's values was 0.63 eV off, against 1.03 eV for predicting no change, but among the metal oxides alone it was hardly better than predicting no change. Barriers for electrons failed the same check (1.6 eV off, no better than no change), and oxynitrides, the interface's own dipole and the other properties are unchecked.", "properties": {"barrier for holes": {"bar": "missed, with an error in a change of 0.63 eV, where 0.5 was allowed and predicting no change gives 1.03", "least_change_taken_as_resolved": "0.65 eV"}}, "failed": {"barrier for electrons": "an error in a change of 1.63 eV, against a bar of 0.50 and 1.60 for predicting no change"}}, "known_limit": "Against 12 measured cases on GaN and SiC, ten of this method's conduction edges were within about 0.8 eV, as often high as low. MgO's was about 3 eV too low, and that of an oxide of Al and Ti 1.5 eV too high. So a change in the barrier for electrons between insulators was no better than predicting none. Where our DFT code holds a lanthanide's 4f shell in the core, it uses pslibrary's PAW files with an added f projector. That projector was set by agreement with VASP, so a repeat in VASP isn't wholly independent.", "caveats": ["The learned potential treated Dy as Y. DFT has Dy with its 4f shell in the core, so the edges leave out any 4f levels.", "By our own rule, a cell is partly crystallised if its cations' strongest Bragg peak is over half a perfect crystal's. Glassy ones have 0.15 to 0.4 of it, and some lie between.", "The hybrid's gaps of these glasses can miss those of real films by about 2 eV either way. Silica's is 9.9 eV against a measured 8.9 (Afanas'ev and Stesmans, 2000), and MgO's barriers on GaN are 2.3 eV for holes and 0.1 for electrons, against a measured 1.2 and 2.8 (Supardan and colleagues, 2019)."], "quench_ps": 13.8, "partly_crystallised": false, "density_g_cm3": 7.131, "optical_permittivity_zz": 3.63, "gap_ev": {"r2scan": 3.47, "hse06": 4.506, "dielectric_dependent_pbe0": 5.474, "dielectric_dependent_pbe0_with_vibrations": 5.157}, "cations": {"Dy": {"anions_around": 6.32, "median_bond_angstrom": 2.289}, "Ga": {"anions_around": 4.294, "median_bond_angstrom": 1.868}}, "largest_force_left_ev_angstrom": 0.033, "structure_from_learned_potential": {"lattice_angstrom": [[11.358, 0.0, 0.0], [0.0, 11.358, 0.0], [0.0, 0.0, 11.358]], "sites_fractional": [["Dy", 0.1067, 0.4852, 0.7307], ["O", 0.036, 0.3517, 0.2253], ["Dy", 0.9844, 0.731, 0.6002], ["Ga", 0.3517, 0.3374, 0.5261], ["Dy", 0.3363, 0.6887, 0.5734], ["Ga", 0.3285, 0.1945, 0.2945], ["O", 0.7048, 0.6768, 0.9094], ["Dy", 0.0481, 0.4431, 0.395], ["Ga", 0.3612, 0.5011, 0.903], ["O", 0.6419, 0.0133, 0.6129], ["Ga", 0.8257, 0.7469, 0.1685], ["O", 0.6584, 0.4545, 0.4728], ["O", 0.6824, 0.2341, 0.7941], ["O", 0.0997, 0.8421, 0.4944], ["O", 0.8528, 0.4036, 0.3601], ["O", 0.6926, 0.0292, 0.0668], ["O", 0.2548, 0.2271, 0.5961], ["Dy", 0.3305, 0.2283, 0.018], ["O", 0.14, 0.9192, 0.0384], ["O", 0.5868, 0.9569, 0.3727], ["Ga", 0.7863, 0.0679, 0.5599], ["Dy", 0.5552, 0.4755, 0.626], ["O", 0.5243, 0.67, 0.6696], ["Dy", 0.7304, 0.885, 0.9543], ["Dy", 0.6112, 0.5926, 0.0879], ["O", 0.0546, 0.8776, 0.8044], ["Ga", 0.5678, 0.6998, 0.8237], ["O", 0.5405, 0.2646, 0.9894], ["O", 0.7929, 0.7249, 0.5535], ["O", 0.0606, 0.3717, 0.57], ["O", 0.1997, 0.3274, 0.8053], ["O", 0.8491, 0.0332, 0.8741], ["Ga", 0.5309, 0.2811, 0.8267], ["O", 0.443, 0.662, 0.1711], ["Dy", 0.8263, 0.5272, 0.8714], ["O", 0.3129, 0.3365, 0.3674], ["Ga", 0.5637, 0.3111, 0.1481], ["Dy", 0.3328, 0.7487, 0.0346], ["Dy", 0.3898, 0.5296, 0.3138], ["O", 0.4924, 0.2839, 0.5864], ["O", 0.7921, 0.5961, 0.2089], ["O", 0.4147, 0.8836, 0.5812], ["Dy", 0.1356, 0.7218, 0.3192], ["Dy", 0.4935, 0.8143, 0.2814], ["O", 0.9272, 0.3658, 0.7931], ["Dy", 0.5235, 0.1084, 0.4931], ["O", 0.5945, 0.6987, 0.4025], ["O", 0.6713, 0.79, 0.1374], ["Dy", 0.7708, 0.5954, 0.4091], ["O", 0.2519, 0.0192, 0.7028], ["O", 0.9733, 0.6279, 0.7773], ["O", 0.5465, 0.4541, 0.2136], ["O", 0.3783, 0.9034, 0.1432], ["Ga", 0.7357, 0.3192, 0.4343], ["Dy", 0.4398, 0.9636, 0.7575], ["O", 0.9768, 0.5349, 0.0166], ["O", 0.4555, 0.4225, 0.7956], ["O", 0.1647, 0.9177, 0.2959], ["Ga", 0.266, 0.1821, 0.7554], ["Ga", 0.2382, 0.9744, 0.1674], ["Ga", 0.0857, 0.2145, 0.5824], ["O", 0.4203, 0.159, 0.8155], ["O", 0.633, 0.2088, 0.3819], ["O", 0.5838, 0.8622, 0.8265], ["Dy", 0.0548, 0.7047, 0.9385], ["Dy", 0.851, 0.4056, 0.1546], ["O", 0.329, 0.7189, 0.3858], ["O", 0.9449, 0.8239, 0.251], ["O", 0.381, 0.5023, 0.5225], ["O", 0.3581, 0.0808, 0.4014], ["O", 0.2155, 0.5785, 0.8877], ["Dy", 0.2401, 0.9783, 0.5093], ["O", 0.9832, 0.6216, 0.4237], ["Dy", 0.9883, 0.9746, 0.3864], ["Dy", 0.0403, 0.2384, 0.8879], ["O", 0.3211, 0.8597, 0.8704], ["Dy", 0.7432, 0.1875, 0.9789], ["O", 0.1634, 0.6274, 0.6174], ["Dy", 0.6965, 0.073, 0.257], ["O", 0.9772, 0.0635, 0.1926], ["O", 0.4439, 0.2048, 0.1829], ["O", 0.1639, 0.6877, 0.1077], ["Ga", 0.9981, 0.9204, 0.1189], ["O", 0.0932, 0.1092, 0.4641], ["O", 0.904, 0.8123, 0.0295], ["Ga", 0.1896, 0.9547, 0.8573], ["O", 0.3379, 0.425, 0.0433], ["O", 0.0298, 0.1404, 0.7173], ["O", 0.9187, 0.2456, 0.0396], ["O", 0.1462, 0.2922, 0.0392], ["Ga", 0.7938, 0.3202, 0.7087], ["O", 0.202, 0.11, 0.9049], ["O", 0.2208, 0.1377, 0.1808], ["Dy", 0.627, 0.8184, 0.5481], ["O", 0.818, 0.0519, 0.4017], ["O", 0.1916, 0.5332, 0.2883], ["Dy", 0.151, 0.4802, 0.1004], ["O", 0.4652, 0.6317, 0.9325], ["O", 0.724, 0.4655, 0.7164], ["O", 0.8037, 0.2357, 0.5693], ["Ga", 0.0514, 0.2078, 0.1491], ["O", 0.7156, 0.2534, 0.1682], ["O", 0.8968, 0.9573, 0.6091], ["Ga", 0.9521, 0.9983, 0.7547], ["O", 0.725, 0.4451, 0.0133]]}, "structure_after_r2scan": {"lattice_angstrom": [[11.124, -0.256, 0.138], [-0.256, 11.18, 0.033], [0.138, 0.033, 11.721]], "sites_fractional": [["Dy", 0.111, 0.5036, 0.7272], ["O", 0.0394, 0.3576, 0.2141], ["Dy", 0.9974, 0.7636, 0.6302], ["Ga", 0.3431, 0.3327, 0.5212], ["Dy", 0.3516, 0.7015, 0.564], ["Ga", 0.309, 0.1874, 0.2967], ["O", 0.7085, 0.6752, 0.8942], ["Dy", 0.0676, 0.4329, 0.383], ["Ga", 0.3512, 0.4825, 0.884], ["O", 0.6226, 0.0164, 0.6164], ["Ga", 0.7909, 0.7477, 0.1728], ["O", 0.6806, 0.458, 0.4824], ["O", 0.6977, 0.227, 0.8068], ["O", 0.1059, 0.8586, 0.4909], ["O", 0.8674, 0.4, 0.3577], ["O", 0.6895, 0.0151, 0.0835], ["O", 0.2446, 0.2222, 0.6044], ["Dy", 0.3358, 0.2223, 0.0243], ["O", 0.1123, 0.933, 0.027], ["O", 0.5851, 0.9557, 0.3578], ["Ga", 0.7816, 0.07, 0.5865], ["Dy", 0.5573, 0.4726, 0.6224], ["O", 0.5303, 0.6718, 0.6629], ["Dy", 0.7231, 0.8764, 0.9611], ["Dy", 0.5893, 0.5709, 0.07], ["O", 0.0529, 0.8826, 0.8006], ["Ga", 0.5701, 0.6993, 0.813], ["O", 0.5461, 0.2519, 0.0001], ["O", 0.8359, 0.7389, 0.5249], ["O", 0.0692, 0.3854, 0.5689], ["O", 0.2234, 0.3522, 0.8062], ["O", 0.8495, 0.0303, 0.8985], ["Ga", 0.5486, 0.2837, 0.8436], ["O", 0.4311, 0.6454, 0.1643], ["Dy", 0.8275, 0.5259, 0.8727], ["O", 0.2867, 0.3296, 0.3724], ["Ga", 0.5693, 0.2965, 0.1577], ["Dy", 0.3419, 0.7398, 0.0202], ["Dy", 0.3992, 0.5213, 0.315], ["O", 0.4888, 0.2792, 0.5614], ["O", 0.7888, 0.5917, 0.2069], ["O", 0.3996, 0.8988, 0.579], ["Dy", 0.1629, 0.7129, 0.303], ["Dy", 0.4993, 0.8065, 0.2646], ["O", 0.9407, 0.3781, 0.7888], ["Dy", 0.521, 0.0985, 0.4767], ["O", 0.6228, 0.7061, 0.3818], ["O", 0.6401, 0.7667, 0.1158], ["Dy", 0.7997, 0.5949, 0.3976], ["O", 0.2594, 0.0258, 0.7194], ["O", 0.979, 0.6374, 0.7841], ["O", 0.5489, 0.4434, 0.2147], ["O", 0.3543, 0.8867, 0.1538], ["Ga", 0.7499, 0.3196, 0.4427], ["Dy", 0.4526, 0.9695, 0.7495], ["O", 0.979, 0.5307, 0.0153], ["O", 0.4735, 0.4161, 0.7939], ["O", 0.0951, 0.8902, 0.2463], ["Ga", 0.2776, 0.1944, 0.7608], ["Ga", 0.2157, 0.9614, 0.151], ["Ga", 0.07, 0.2244, 0.589], ["O", 0.4299, 0.1636, 0.8181], ["O", 0.6627, 0.1958, 0.3874], ["O", 0.5731, 0.8623, 0.8433], ["Dy", 0.0512, 0.7117, 0.951], ["Dy", 0.8542, 0.4127, 0.151], ["O", 0.3477, 0.7131, 0.3794], ["O", 0.8491, 0.8732, 0.2566], ["O", 0.3799, 0.4999, 0.5219], ["O", 0.3415, 0.0775, 0.4026], ["O", 0.2161, 0.5817, 0.8923], ["Dy", 0.2304, 0.0033, 0.54], ["O", 0.0091, 0.6141, 0.3789], ["Dy", 0.9806, 0.9614, 0.3923], ["Dy", 0.0492, 0.2559, 0.8901], ["O", 0.3197, 0.8721, 0.8828], ["Dy", 0.7446, 0.1773, 0.9907], ["O", 0.1703, 0.6559, 0.6233], ["Dy", 0.7331, 0.0611, 0.2622], ["O", 0.9513, 0.0782, 0.2038], ["O", 0.4317, 0.204, 0.1913], ["O", 0.1677, 0.6908, 0.1017], ["Ga", 0.9734, 0.9259, 0.1348], ["O", 0.0678, 0.1142, 0.4749], ["O", 0.8954, 0.8023, 0.0466], ["Ga", 0.1892, 0.9632, 0.8646], ["O", 0.3522, 0.4204, 0.0298], ["O", 0.023, 0.1506, 0.7273], ["O", 0.922, 0.2512, 0.034], ["O", 0.1547, 0.2912, 0.0411], ["Ga", 0.8032, 0.3216, 0.7142], ["O", 0.2004, 0.125, 0.9022], ["O", 0.2057, 0.125, 0.1832], ["Dy", 0.6752, 0.8407, 0.5027], ["O", 0.8007, 0.0052, 0.4431], ["O", 0.2119, 0.5267, 0.2707], ["Dy", 0.1626, 0.4826, 0.0925], ["O", 0.4644, 0.6215, 0.9187], ["O", 0.7236, 0.4599, 0.7219], ["O", 0.8172, 0.2364, 0.5787], ["Ga", 0.045, 0.21, 0.1451], ["O", 0.7227, 0.2458, 0.1722], ["O", 0.8736, 0.9513, 0.6494], ["Ga", 0.947, 0.0058, 0.7766], ["O", 0.724, 0.4371, 0.0117]]}, "run_times": ["r²SCAN and HSE06 on the channel's crystal in our DFT code (8 atoms): 8 s on 16 vCPUs (Intel Xeon).", "melt, quench and vibrations of the glass with PET-MAD, 6 runs (105 atoms): 1,174 to 2,427 s each on 4 vCPUs (AMD EPYC, Intel Xeon).", "r²SCAN relaxation of the glass in our DFT code, 6 runs (105 atoms): 135 to 325 s each on 16 vCPUs (AMD EPYC, Intel Xeon).", "levels of the glass in our DFT code, once with HSE06 and twice with dielectric-dependent PBE0, 6 runs (105 atoms): 336 to 485 s each on 16 vCPUs (AMD EPYC, Intel Xeon).", "melt and quench of the insulator on the channel with PET-MAD, 10 runs (280 atoms): 1,109 to 2,265 s each on 16 vCPUs (AMD EPYC).", "r²SCAN relaxation of the stack in our DFT code, 10 runs (376 atoms): 251 to 474 s each on 16 vCPUs (AMD EPYC, Intel Xeon)."]}